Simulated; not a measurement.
{"step": "CH2C* → CHC* + H*", "face": "NiAl(110)", "about": "Part of a network of reactions for the thermal atomic layer deposition of NiAl on itself. The slab was cut from the crystal at rev-vdW-DF2's lattice (a = 2.881 Å), and is 6.2 Å thick, with its lowest 50% of atoms held and Al and Ni outermost. In rev-vdW-DF2 it had the lowest surface energy of 8 endings of 5 low-index faces that aren't polar, each in its smallest cell, at chemical potentials midway between those of the film's equilibria with its two neighbouring solids. In rev-vdW-DF2's tests of this slab with Cl, CO and an adatom, a finer k-mesh than the energies' moved an energy of adsorption by up to 0.02 eV (1.2%), a wider cell (where the site was the same) by 0.01 eV (1.1%), and more held layers by 0.04 eV (2.9%), where the percentages are of those energies' mean size.", "method": "Plane-wave PAW DFT in our DFT code. rev-vdW-DF2 made the structures and vibrations, from starts that learned potentials proposed, and r²SCAN+rVV10, optB88-vdW and RPBE are single points on those structures. optB88-vdW is close kin to rev-vdW-DF2, so their agreement shows little, and RPBE has no dispersion, so it binds large fragments too weakly. A star marks what is adsorbed. Each fragment is alone in its cell on a clean face, where a film that grows is crowded and rough. Energies are electronic, with no zero-point energy unless they say so. The slab is Al32Ni32, with its lowest 32 atoms held, in a cell of 0.94 nm² by 22.5 Å, with a dipole correction. Its k-mesh is 2×2 shifted for structures and 3×3 for energies, which are extrapolated from a Gaussian smearing of 0.2 eV. Each energy had a search for lower electronic states. rev-vdW-DF2's also tested for a magnet, and the other methods have spin only where it found one. Wavenumbers are with the slab held still, so by the reduced mass the stretch of a bond to one of its atoms is too low, by up to about half where that atom is much the lighter. Reactants and products are each at their lowest found, and apart, from runs that aren't among those timed here. Atoms count as bonded within 1.22 times the sum of their covalent radii plus 0.1 Å, and hollows of different stacking aren't told apart.", "search": "The learned potential PET-MAD began 18 scans and 40 guesses with the bonds half made, and refined the lowest, which it also tried at 24 other places. Another learned potential climbed from 32 copies of the lowest tops. DFT tried 4 of the lowest paths, and a lower one may exist. Moves between sites and conformers are taken to be faster than the step. One calculator jumped between all these structures, which is the likely cause of any warning on its trajectory's energy.", "known_errors": ["Against 15 barriers of small molecules on Ru, Rh, Ir and NiAl, derived from measurements (three are those of functionals that match molecular beams, one of them RPBE), the mean absolute error was 0.41 eV (46% of the mean size) in rev-vdW-DF2, 0.50 (55%) in r²SCAN+rVV10, 0.35 (39%) in optB88-vdW and 0.16 (18%) in RPBE. On average rev-vdW-DF2 put the 7 from the gas 0.56 eV (77%) too low, the 5 splittings on the surface 0.29 eV (31%) too low and the 3 recombinations 0.28 eV (22%) too high. In rev-vdW-DF2, 29 differences between them of over 0.2 eV (0.87 on average) were 58% off, and 86% had the right sign. So rev-vdW-DF2 missed our pass mark (0.2 eV and 25%, with differences under 50% off and 85% right in sign). RPBE met it. Trends between faces are barely tested. No measured case had a halogen, a precursor or a large ligand, or was on Mo or a silicide.", "A random 162 steps were searched again on PET-MAD alone, about three times as hard and from another seed. In rev-vdW-DF2 its top was over 0.1 eV lower (about 14% of a typical barrier) in 24, and that much higher in 11. Only 10 of the lower ones were converged saddles that lead to the products, and those were at most 0.5 eV lower.", "As a test of the program alone, VASP made r²SCAN+rVV10 single points on the same structures for 1099 steps of smaller fragments without spin. Its barriers differed from our DFT code's by a mean 0.004 eV (0.6% of their mean size), and by at most 0.03."], "outcome": "The top is a saddle that was converged on DFT's forces, with a negative curvature along its mode. DFT relaxations from its two sides gave the structures before and after it. Those could stop at 0.05 eV/Å, so either may be a shelf and no true minimum.", "top_above_the_reactants_eV": {"rev-vdW-DF2": 0.9, "r²SCAN+rVV10": 0.83, "optB88-vdW": 0.93, "RPBE": 1.11, "range": "0.28 eV, 30% of their mean size (0.10 eV without RPBE)"}, "reaction_energy_eV": {"rev-vdW-DF2": 0.18, "r²SCAN+rVV10": 0.01, "optB88-vdW": 0.21, "RPBE": 0.39, "range": "0.38 eV, 192% of their mean size (0.20 eV without RPBE)", "signs": "too near zero to tell"}, "rates": {"about": "By transition-state theory, at kT/h over the highest in free energy of the top and the two sides, with no tunnelling, diffusion or count of equivalent paths. Where two fragments meet, a constant is per site, and is to be multiplied by both coverages. The adsorbate's atoms vibrate harmonically on a rigid slab, with imaginary modes and those under 50 cm⁻¹ raised to that, which understates the entropy of what is loosely bound.", "°C": [200, 300, 400], "forward": {"rev-vdW-DF2_zero_point_change_to_the_top_eV": -0.15, "rev-vdW-DF2_prefactor_over_the_top_at_300_°C_per_s": "3.6e+12", "log10_rate_constant_per_s": {"rev-vdW-DF2": [4.5, 5.9, 7.0], "r²SCAN+rVV10": [5.3, 6.6, 7.5], "optB88-vdW": [4.2, 5.7, 6.7], "RPBE": [2.3, 4.1, 5.4], "range": [3.0, 2.5, 2.1], "range_without_RPBE": [1.1, 0.9, 0.8]}}, "backward": {"rev-vdW-DF2_zero_point_change_to_the_top_eV": -0.01, "rev-vdW-DF2_prefactor_over_the_top_at_300_°C_per_s": "6.3e+12", "log10_rate_constant_per_s": {"rev-vdW-DF2": [5.2, 6.6, 7.5], "r²SCAN+rVV10": [4.2, 5.7, 6.8], "optB88-vdW": [5.2, 6.5, 7.5], "RPBE": [5.2, 6.5, 7.5], "range": [1.0, 0.9, 0.7], "range_without_RPBE": [1.0, 0.9, 0.7]}}}, "in_rev-vdW-DF2": {"apart": {"CH2C*": "C to 2 Al and 2 Ni; C to 1 Ni", "CHC*": "C to 1 Al and 2 Ni (×2)", "H*": "H to 1 Al and 2 Ni"}, "along_the_path": {"before": {"eV_against_the_top_on_the_structures_mesh": -0.74, "parting_C2–H3_Å": 1.1, "bonded": "C to 2 Al and 2 Ni; C to 1 Al"}, "top": {"eV_against_the_top_on_the_structures_mesh": 0.0, "parting_C2–H3_Å": 1.54, "bonded": "C to 2 Al and 2 Ni; C to 1 Al and 1 Ni; H to 1 Ni"}, "after": {"eV_against_the_top_on_the_structures_mesh": -0.7, "parting_C2–H3_Å": 3.08, "bonded": "C to 1 Al and 2 Ni (×2); H to 1 Al and 2 Ni"}}, "at_the_top": {"bonds_to_the_slab_Å": {"C1–Ni(s)": [1.9, 2.01], "C1–Al(s)": [1.97, 2.54], "C2–Al(s)": [2.03], "C2–Ni(s)": [2.1], "H3–Ni(s)": [1.56]}, "own_bonds_Å": {"C1–C2": 1.4, "C2–H4": 1.1}, "bader_charge_e": -1.69, "bader_charges_e": {"C1": -1.0, "C2": -0.63, "H3": -0.15, "H4": 0.09}, "work_function_eV": {"clean": 4.89, "with_it": 4.56}, "d_band_centre_of_the_bonded_atoms_when_clean_eV": -1.53, "largest_move_of_a_slab_atom_Å": 0.38, "wavenumbers_cm-1": "810i 282 304 375 456 480 604 831 971 1249 1684 3021", "structure_Å": "C1 0.00 0.00 0.77; C2 0.53 -1.08 1.47; H3 -0.37 -2.32 1.32; H4 0.50 -1.19 2.57; Al(s) -1.53 1.02 0.05; Al(s) 1.98 -1.44 0.10; Ni(s) 1.19 1.20 -0.09; Ni(s) -0.86 -1.64 0.00"}}, "run_times": ["a search for a fragment's poses with the learned potential PET-MAD (68 atoms): 78 s on 16 vCPUs (AMD EPYC).", "a search for a step's saddles with the learned potential PET-MAD (68 atoms): 666 s on 16 vCPUs (AMD EPYC).", "rev-vdW-DF2 search for a saddle and its ends in our DFT code, with the learned potential PET-MAD choosing the steps, 2 runs (68 atoms): 217 to 496 s each on 16 vCPUs (AMD EPYC).", "rev-vdW-DF2 relaxation of a slab in our DFT code (64 atoms): 23 s on 16 vCPUs (AMD EPYC).", "rev-vdW-DF2 single point on a slab in our DFT code, with a search for lower electronic states, 3 runs (64 to 68 atoms): 11 to 148 s each on 16 vCPUs (AMD EPYC).", "r²SCAN+rVV10 single point on a slab in our DFT code, with a search for lower electronic states, 2 runs (64 to 68 atoms): 71 to 79 s each on 16 vCPUs (AMD EPYC).", "optB88-vdW single point on a slab in our DFT code, with a search for lower electronic states, 2 runs (64 to 68 atoms): 18 to 27 s each on 16 vCPUs (AMD EPYC).", "RPBE single point on a slab in our DFT code, with a search for lower electronic states, 2 runs (64 to 68 atoms): 17 to 23 s each on 16 vCPUs (AMD EPYC).", "searches for saddles and their ends with a learned potential, and not DFT (68 atoms): 20 s on one shared H100.", "rev-vdW-DF2 force constants of an adsorbate by finite differences in our DFT code (68 atoms): 196 s on 16 vCPUs (AMD EPYC)."]}